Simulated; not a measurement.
{"formula": "NaAlMo2O8", "space_group": "C2/c", "property": "Bader charges", "method": {"name": "r²SCAN, with Bader's analysis of the density", "program": "our DFT code", "known_error": "In our tests on over 100 crystals, our DFT code's and VASP's mean charges of an element differed by 0.01 e in the median, and by about 0.3 e at most, in perchlorates, where our DFT code's match a calculation with all the electrons."}, "notes": ["Sites are numbered by element in the order of the structure's list, and are given only where an element's atoms differ by 0.05 e or more.", "A Bader charge is not an oxidation state: in a salt it's usually smaller, and in an alloy it also counts how the atoms share the space.", "Our own script averages the atoms' charges, and gives any maximum of the density on a bond between two like atoms of a non-metal or metalloid to those atoms.", "The remaining notes are on the crystal's structure and ground state.", "In a wide-gap oxide of Ti, V, Nb, Ta, Mo or W, the gap in r²SCAN is typically 0 to 15% below the measured edge of absorption, by our tests."], "structure": {"cell": {"a": 9.636, "b": 5.238, "c": 13.313, "beta": 90.49}, "sites": [["Na", "4e", 0, 0.0755, 0.25], ["Al", "4a", 0, 0, 0], ["Mo", "8f", 0.1736, 0.4655, 0.6189], ["O", "8f", 0.0731, 0.1769, 0.6126], ["O", "8f", 0.0952, 0.3001, 0.0426], ["O", "8f", 0.1518, 0.0903, 0.4202], ["O", "8f", 0.171, 0.4172, 0.2396]], "relaxed_in": "r²SCAN", "starting_structure": "a measured one from the Crystallography Open Database"}, "values": {"mean_charges_e": {"Na": 0.91, "Al": 2.61, "Mo": 2.77, "O": -1.13}, "charges_of_unlike_sites_e": {"O1": -1.21, "O2": -1.14, "O3": -1.21, "O4": -0.97}, "mean_basin_volumes_Å3": {"Na": 8.9, "Al": 3.2, "Mo": 10.9, "O": 16.6}}, "ground_state": {"method": "r²SCAN", "program": "our DFT code", "energy_above_hull_meV_per_atom": 0, "magnetic_order": "none"}, "run_times": {"this_property": ["Our DFT code, r²SCAN single point with Bader charges (24 atoms, 120 k-points): 16 s on 16 vCPUs (AMD EPYC)."]}}